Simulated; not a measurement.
{"formula": "CsAcAu2Sb2", "space_group": "P-3m1", "property": "relaxed structure and formation energy", "method": {"name": "r²SCAN+rVV10", "program": "dft", "known_error": "On compounds with a large volume per atom in our tests, it missed measured formation enthalpies by 0.06 eV per atom and volumes by 1.7% on average."}, "notes": ["A learned potential took the relaxation's first steps, and DFT finished it. No distortion of lower symmetry was looked for, except any that an order of spins or orbitals brings, so the crystal may be unstable against one.", "The values with spin–orbit coupling rest on a further run, with no atom moved. All the others leave it out.", "The hull is built from a list of measured and predicted phases of these elements, in the same method. Most of those were relaxed by a learned potential and then loosely by DFT, which in a few left the potential's cell as it was.", "In our tests the cohesive energies of 22 transition metals missed by 0.4 eV per atom on average, and a compound carries its elements' errors in proportion.", "The states at the Fermi level are averaged over about 0.1 eV.", "The formation energy is relative to bcc Cs, fcc Ac, fcc Au and rhombohedral Sb.", "Our list of phases has no other structure of this formula, so none was compared.", "Actinium has no stable isotope, so this crystal is radioactive."], "values": {"formation_energy_eV_per_atom": -0.863, "energy_above_hull_meV_per_atom": 0, "cohesive_energy_eV_per_atom": 3.84, "band_gap_eV": 0.0, "states_at_fermi_level_per_eV_per_atom": 0.12, "unenhanced_sommerfeld_coefficient_mJ_per_K2_per_mol_of_atoms": 0.29, "density_g_per_cm3": 8.51, "volume_Å3_per_atom": 32.43, "magnetic_order": "none", "formation_energy_with_spin_orbit_eV_per_atom": -0.865, "band_gap_with_spin_orbit_eV": 0.0, "states_at_fermi_level_with_spin_orbit_per_eV_per_atom": 0.11, "dimensions_of_bonding": 3, "is_polar": false, "nearest_neighbours_Å": {"Au–Sb": 2.74, "Ac–Au": 3.4, "Cs–Sb": 3.92}, "neighbours": {"Cs": "6 Sb at 3.92 Å, 6 Au at 4.05 Å and 6 Cs at 4.74 Å", "Ac": "6 Au at 3.40 Å and 6 Sb at 3.51 Å", "Au": "3 Sb at 2.74 Å, 3 Ac at 3.40 Å and 3 Cs at 4.05 Å", "Sb": "3 Au at 2.74 Å, 3 Ac at 3.51 Å and 3 Cs at 3.92 Å"}, "lowest_mixture_of_other_formulas": [{"formula": "Ac3Au3Sb4", "space_group": "I-43d", "share_of_atoms": 0.556, "formation_energy_eV_per_atom": -1.073, "structure_is_by_analogy": true}, {"formula": "Cs3Au3Sb2", "space_group": "R-3m", "share_of_atoms": 0.444, "formation_energy_eV_per_atom": -0.554, "structure_is_by_analogy": true}], "energy_above_that_mixture_meV_per_atom": -21}, "structure": {"cell": {"a": 4.736, "c": 10.016}, "sites": [["Cs", "1a", 0, 0, 0], ["Ac", "1b", 0, 0, 0.5], ["Au", "2d", "1/3", "2/3", 0.2989], ["Sb", "2d", "1/3", "2/3", 0.7195]], "relaxed_in": "r²SCAN+rVV10", "before_relaxation": {"source": "a calculated one from the Alexandria database", "space_group": "P-3m1", "cell": {"a": 4.802, "c": 10.191}, "sites": [["Cs", "1a", 0, 0, 0], ["Ac", "1b", 0, 0, 0.5], ["Au", "2d", "1/3", "2/3", 0.3038], ["Sb", "2d", "1/3", "2/3", 0.7158]]}}, "notes_on_the_results": {"notes": ["No lower state came from starting with parallel spins.", "It has no gap, as the valence and conduction bands overlap, by at least 0.33 eV.", "With spin–orbit coupling it has no gap, as the valence and conduction bands overlap by at least 0.29 eV. Without it there is none, as they overlap by at least 0.33 eV. The two overlaps come from different k-points, so a change in them needn't all be the coupling's."]}, "run_times": {"relaxation_and_ground_state": ["r²SCAN+rVV10 single point, 5 runs (6 atoms): from 19 s (243 k-points, light settings) to 52 s (243 k-points, spin-polarised, light settings) on 4 vCPUs (Intel Xeon), summing to 2.8 min.", "r²SCAN+rVV10 relaxation (6 atoms, 243 k-points, 7 steps): 46 s on 16 vCPUs (Intel Xeon).", "r²SCAN+rVV10 single point with band energies, 2 runs (6 atoms, 243 k-points): 11 s (bands at 139 k-points) and 26 s (bands at 449 k-points) on 16 vCPUs (Intel Xeon).", "r²SCAN+rVV10 single point with band energies (6 atoms, 243 k-points, bands at 8 k-points): 28 s on 4 vCPUs (Intel Xeon).", "r²SCAN+rVV10 single point with density of states (6 atoms, 108 k-points, 864-point k-mesh for the density of states): 22 s on 4 vCPUs (Intel Xeon).", "r²SCAN+rVV10+SOC single point with density of states (6 atoms, 108 k-points, 864-point k-mesh for the density of states): 84 s on 16 vCPUs (Intel Xeon).", "r²SCAN+rVV10+SOC single point with band energies (6 atoms, 108 k-points, bands at 10 k-points): 66 s on 16 vCPUs (Intel Xeon).", "Together these used 77 vCPU-minutes."]}}